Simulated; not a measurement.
{"formula": "Fe3Ge", "space_group": "P6_3/mmc", "property": "lattice thermal conductivity", "of": {"temperature_K": 600}, "method": {"name": "the phonons' Boltzmann equation with three-phonon, four-phonon and isotope scattering but none by electrons or spins, and wave-like tunnelling between branches, on forces from r²SCAN", "program": "The DFT code, phono3py 4.13 and FourPhonon 1.3, with our own scripts for the force constants", "known_error": "In our test on six metals, against the lattice's part in published calculations that have the electrons' scattering, three came within 15% and three were about 2 to 4 times too high, and four carbides and nitrides that we checked for their high values were 4 to 9 times too high."}, "notes": ["The conductivity is a mean over directions, for the perfect lattice as it is at 0 K, whether or not that survives to this temperature.", "The force constants were fitted to the forces in 78 randomly displaced supercells, without the long-range forces of Born charges, which need a gap.", "The forces are those of the ferromagnetic state that was calculated, at 0 K. Heat that the spins carry is left out, and so is their scattering of phonons. That scattering would lower the lattice's part, above all where the spins are disordered.", "In r²SCAN the crystal has no gap, or one of under 0.1 eV. Heat that electrons carry, which is most of a good metal's, is left out, and so is their scattering of phonons. In our test, InAs, InSb and black phosphorus, whose calculated gaps are under 0.1 eV, came within 13% of their measured conductivities. Cu, TiC and θ-TaN came within 15% of the lattice's part in published calculations that have that scattering, but W was 4 times as high. Al was about 2 to 3.5 times as high as published even without it. TiN, HfN, TaC and NbC, which were checked for their high values, were 4 to 9 times as high as published lattice parts.", "The strongest bonds set the cubic forces' share, which says little of a loosely held atom.", "The carriers' medians are weighted by the heat that each mode carries, and that of the free path needn't be the product of the other two. These medians follow whichever modes still carry the heat, so more scattering can raise them.", "Branches are counted from the lowest at each wavevector.", "The phonons' mesh has 1,573 wavevectors, and a listed mode's share of the heat is that of all its equivalent wavevectors together. The modes nearest Γ also stand for the longer waves that the mesh misses, so their shares, and those of the lowest frequencies, depend on the mesh.", "Tunnelling between branches is in the conductivity, and is left out of the shares of the heat and of the medians. Tunnelling isn't calculated again for any figure in grains, with one isotope or without four-phonon scattering.", "The grains' walls are taken to scatter every phonon.", "The heat capacity and the diffusivity too are the vibrations' alone.", "The supercells' electrons are smeared by 0.2 eV, which weakens any anomaly that comes from the Fermi surface.", "Wavevectors q are in the reciprocal axes of the conventional cell.", "The remaining notes are on the crystal's structure and ground state.", "A real form can lie above another if it is made at high pressure or temperature. DFT can also misrank two forms, as r²SCAN puts rutile above anatase, and hcp Co above bcc.", "r²SCAN puts the magnetic metals Cr, Fe and Co too low in energy beside many of their compounds, so one that has been made can seem unstable, most of all where that element is among its competing phases.", "r²SCAN can give a metal moments that are too large, or that the real one lacks, and can choose the wrong order."], "caution": "Some of these results are doubtful; see the notes after them.", "structure": {"cell": {"a": 5.175, "c": 4.231}, "sites": [["Fe", "6h", 0.8392, 0.6784, 0.25], ["Ge", "2c", "1/3", "2/3", 0.25]], "relaxed_in": "r²SCAN", "starting_structure": "a measured one from the Crystallography Open Database"}, "values": {"conductivity_W_per_m_K": 2.4, "conductivity_by_axis_W_per_m_K": {"a": 2.0, "b": 2.0, "c": 3.2}, "isotopically_pure_conductivity_W_per_m_K": 2.4, "conductivity_in_100_nm_grains_W_per_m_K": 2.3, "lattice_thermal_diffusivity_mm2_per_s": 0.73, "isochoric_heat_capacity_MJ_per_m3_K": 3.32, "heat_carriers": {"median_free_path_nm": 2.6, "median_speed_km_per_s": 2.3, "median_lifetime_ps": 1.1, "percent_of_heat_capacity_that_carries_half_the_heat": 4.3}, "frequency_below_which_heat_is_carried_cm-1": {"50%": 103, "90%": 198}, "percent_of_heat_by_frequency_cm-1": {"0 to 50": 21, "50 to 75": 13, "75 to 100": 15, "100 to 125": 11, "125 to 150": 10, "150 to 175": 12, "175 to 200": 9, "200 to 225": 5, "over 225": 4}, "percent_of_heat_by_branch": {"1": 15, "2": 17, "3": 25, "4": 4, "5": 3, "6": 3, "7 to 24": 33}, "modes_that_carry_the_most_heat": [{"branch": 3, "at": "q = (1/11, 0, 1/13)", "equivalent_wavevectors": 12, "frequency_cm-1": 46, "speed_km_per_s": 5.0, "lifetime_ps": 6.2, "percent_of_heat": 4.0}, {"branch": 3, "at": "q = (1/11, 0, 0)", "equivalent_wavevectors": 6, "frequency_cm-1": 36, "speed_km_per_s": 5.3, "lifetime_ps": 7.0, "percent_of_heat": 3.0}, {"branch": 3, "at": "q = (0, 0, 1/13)", "equivalent_wavevectors": 2, "frequency_cm-1": 36, "speed_km_per_s": 5.9, "lifetime_ps": 12, "percent_of_heat": 2.0}, {"branch": 3, "at": "q = (1/11, 0, 2/13)", "equivalent_wavevectors": 12, "frequency_cm-1": 75, "speed_km_per_s": 5.4, "lifetime_ps": 3.1, "percent_of_heat": 1.8}, {"branch": 2, "at": "q = (1/11, 0, 1/13)", "equivalent_wavevectors": 12, "frequency_cm-1": 30, "speed_km_per_s": 3.3, "lifetime_ps": 6.3, "percent_of_heat": 1.8}, {"branch": 3, "at": "q = (1/11, 1/11, 1/13)", "equivalent_wavevectors": 12, "frequency_cm-1": 66, "speed_km_per_s": 4.8, "lifetime_ps": 2.3, "percent_of_heat": 1.1}, {"branch": 3, "at": "q = (1/11, 1/11, 2/13)", "equivalent_wavevectors": 12, "frequency_cm-1": 85, "speed_km_per_s": 4.8, "lifetime_ps": 2.5, "percent_of_heat": 1.1}, {"branch": 3, "at": "q = (2/11, 0, 1/13)", "equivalent_wavevectors": 12, "frequency_cm-1": 75, "speed_km_per_s": 4.8, "lifetime_ps": 2.3, "percent_of_heat": 1.1}], "heat_capacity_weighted_anharmonic_linewidth_percent_of_frequency": 4.3, "cubic_forces_at_classical_thermal_displacements_percent_of_harmonic": 25, "four_phonon_percent_of_heat_carrying_phonons_scattering": 14, "tunnelling_percent_of_conductivity": 19}, "ground_state": {"method": "r²SCAN", "program": "dft", "energy_above_hull_meV_per_atom": 37, "magnetic_order": "ferromagnetic"}, "notes_on_the_results": {"notes": ["The conductivity would be 15% higher without four-phonon scattering, and 2% lower in the relaxation-time approximation.", "Our own correction for the longest sound waves, which phono3py's mesh samples poorly, gives 5% of the conductivity.", "At 600 K its phonons are strongly damped. Heat then also shifts their frequencies, which is left out, and can change the value by a third or more.", "A separate calculation of its harmonic spectrum, by frozen waves, found no imaginary mode at its own wavevectors.", "The remaining notes are on the crystal's structure and ground state.", "The crystal lies 37 meV per atom above another structure of this formula, one from the Materials Project in space group Pm-3m."]}, "run_times": {"this_property": ["Drawing of randomly displaced supercells: 1 s on 4 vCPUs (AMD EPYC).", "r²SCAN single point, 82 runs (spin-polarised): from 31 s (24 atoms, 54 k-points) to 2.9 min (40 atoms, 60 k-points) on 16 vCPUs, summing to 84 min.", "phono3py and FourPhonon, phonon Boltzmann transport with three-phonon scattering and randomly sampled four-phonon processes, after a fit of force constants to given forces (8 atoms, 1,573 three-phonon q-points): 3.6 min on 16 vCPUs (AMD EPYC).", "Together these used 23 vCPU-hours."]}}